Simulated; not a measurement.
{"formula": "Li2PbO3", "space_group": "C2/c", "property": "relaxed structure and formation energy", "method": {"name": "r²SCAN", "program": "dft", "known_error": "On oxides and halides in our tests, it missed measured formation enthalpies by 0.07 eV per atom and volumes by 1% on average. Its competing phases and elements may have used any of our builds. Put on one zero, their energies agreed within 0.13 meV per atom in nine of ten, but about one magnetic run in fifty ended in another state."}, "notes": ["A learned potential took the relaxation's first steps, and DFT finished it. No distortion of lower symmetry was looked for, except any that an order of spins or orbitals brings, so the crystal may be unstable against one.", "The values with spin–orbit coupling rest on a further run, with no atom moved. All the others leave it out. In our tests on four compounds of Pb, formation energies lay 0.12 eV per atom below measured enthalpies on average without the coupling, and 0.03 below with it.", "The hull is built from a list of measured and predicted phases of these elements, in the same method. Most of those were relaxed by a learned potential and then loosely by DFT, which in a few left the potential's cell as it was.", "Without spin–orbit coupling, which lowers free atoms of Tl, Pb, Bi and Po, the cohesive energy is too high.", "A label such as Li1 counts that element's sites, in the structure's order.", "The formation energy is relative to bcc Li, fcc Pb and O₂ molecules.", "The relaxed crystal is itself among the listed phases, one from the Materials Project.", "The gap in r²SCAN is typically 20 to 30% too narrow, by our tests."], "structure": {"cell": {"a": 5.398, "b": 9.28, "c": 5.464, "beta": 110.57}, "sites": [["Li", "4e", 0, 0.2425, 0.25], ["Li", "4e", 0, 0.9194, 0.25], ["Pb", "4e", 0, 0.5895, 0.25], ["O", "4c", 0.25, 0.25, 0], ["O", "8f", 0.2427, 0.4205, 0.5098]], "relaxed_in": "r²SCAN", "before_relaxation": {"source": "a calculated one from the Materials Project", "space_group": "C2/c", "cell": {"a": 5.371, "b": 9.275, "c": 5.456, "beta": 110.34}, "sites": [["Li", "4e", 0, 0.2435, 0.25], ["Li", "4e", 0, 0.9186, 0.25], ["Pb", "4e", 0, 0.5893, 0.25], ["O", "4c", 0.25, 0.25, 0], ["O", "8f", 0.2445, 0.4197, 0.5082]]}}, "values": {"formation_energy_eV_per_atom": -1.583, "energy_above_hull_meV_per_atom": 0, "cohesive_energy_eV_per_atom": 4.0, "band_gap_eV": 1.59, "gap_is_direct": false, "least_direct_gap_eV": 1.68, "density_g_per_cm3": 6.97, "volume_Å3_per_atom": 10.68, "magnetic_order": "none", "formation_energy_with_spin_orbit_eV_per_atom": -1.543, "band_gap_with_spin_orbit_eV": 1.58, "least_direct_gap_with_spin_orbit_eV": 1.69, "dimensions_of_bonding": 3, "is_polar": false, "nearest_neighbours_Å": {"Li–O": 2.14, "Pb–O": 2.15}, "neighbours": {"Li1": "6 O (2 at 2.16, 2 at 2.23 and 2 at 2.27 Å) [LiO₆ octahedron, angles 86 to 93°]", "Li2": "6 O (2 at 2.14, 2 at 2.21 and 2 at 2.31 Å) [LiO₆ octahedron]", "Pb": "6 O (2 at 2.15, 2 at 2.16 and 2 at 2.21 Å) [PbO₆ octahedron, angles 86 to 92°]", "O1": "2 Pb at 2.15 Å and 4 Li (2 at 2.21 and 2 at 2.23 Å)", "O2": "4 Li at 2.14 to 2.31 Å and 2 Pb at 2.16 and 2.21 Å"}, "shortest_distances_of_other_pairs_Å": {"Li–Li": 3.0, "Li–Pb": 3.05, "Pb–Pb": 3.2}, "lowest_mixture_of_other_formulas": [{"formula": "Li4PbO4", "space_group": "Cmcm", "share_of_atoms": 0.75, "formation_energy_eV_per_atom": -1.742, "structure_is_from": "the Materials Project"}, {"formula": "PbO2", "space_group": "P4_2/mnm", "share_of_atoms": 0.25, "formation_energy_eV_per_atom": -0.964, "structure_is_from": "the Materials Project"}], "energy_above_that_mixture_meV_per_atom": -36}, "notes_on_the_results": {"notes": ["Through its 6 O, each Li shares edges with 7 Li and 5 Pb, and corners with 4 Li (Li–O–Li 175 to 180°) and 2 Pb. Through its 6 O, Pb shares edges with 10 Li and 2 Pb, and corners with 4 Li and 2 Pb (Pb–O–Pb 180°).", "Learned potentials relaxed some other structures of this formula and put them higher, and DFT didn't calculate them, so one may still be lower. Of those with another symmetry than this one, the nearest are in space groups Cmc2_1, Pnma and P6_3/mcm, and are estimated to lie about 60, 65 and 70 meV per atom higher.", "No moments survive from a start with parallel spins.", "The band gap is indirect, from the zone-boundary point k = (0, 1, 0) to Γ. The least direct gap lies at Γ. Here k is in the reciprocal axes of the conventional cell."]}, "run_times": {"relaxation_and_ground_state": ["r²SCAN single point, 3 runs (12 atoms): from 7 s (60 k-points) to 10 s (84 k-points, spin-polarised) on 4 vCPUs (AMD EPYC), summing to 25 s.", "r²SCAN relaxation (12 atoms, 84 k-points, 6 steps): 7 s on 4 vCPUs (AMD EPYC).", "r²SCAN single point with band energies (12 atoms, 84 k-points, bands at 150 k-points): 7 s on 16 vCPUs (AMD EPYC).", "r²SCAN single point with band energies (12 atoms, 84 k-points, bands at 10 k-points): 6 s on 4 vCPUs (AMD EPYC).", "r²SCAN+SOC single point with band energies (12 atoms, 60 k-points, bands at 11 k-points): 7 s on 16 vCPUs (AMD EPYC).", "Together these used 6.3 vCPU-minutes."]}}